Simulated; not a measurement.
{"formula": "BaTi10O20", "space_group": "P-1", "property": "surface energy and band edges", "of": {"face": "(0 1 -1)", "termination": "Ba, with 5 O at 0.31 Å beneath it as cut"}, "method": {"name": "r²SCAN+U (U = 1.4 eV on Ti) on a slab, with HSE06 for the band edges that are marked so", "program": "dft", "known_error": "Magnets with a gap are untested, and on ten faces of other crystals ionisation energies were on average 0.8 eV too low in r²SCAN and 0.4 eV off in HSE06, and up to 1.7 and 1.1 too low. No slab in those tests had a U."}, "notes": ["The slab was started in the crystal's magnetic order, and no other was tried at the face.", "The moments are sizes, for each element's outermost atoms, however deep those lie. Each is within a sphere whose radius is about 0.4 of its atom's shortest bond, so a change in that bond at the face changes the value by that alone.", "The cut parts a slightly buckled plane of atoms, and a face that ends in the whole plane can have very different values.", "The cut breaks 9.4 Ba–O (2.94 to 3.34 Å) and 9.4 Ti–O (1.98 to 2.06 Å) bonds per nm², for the two new faces together.", "The slab is bare and stoichiometric. A learned potential (PET-OMat) chose its cut and starting positions, from which r²SCAN+U relaxed it, with its middle held. A reconstruction may have been missed.", "The remaining notes are on the crystal's structure and ground state.", "r²SCAN+U can choose the wrong magnetic order, or give one to a crystal that really has none.", "A U can give moments to a compound with one d electron that really has none, as it does the metal SrVO₃, and VO₂, whose ions really pair."], "caution": "Some of these results are doubtful; see the notes after them.", "structure": {"cell": {"a": 8.441, "b": 10.354, "c": 10.372, "alpha": 88.41, "beta": 68.31, "gamma": 67.2}, "sites": [["Ba", "2i", 0.0015, 0.3004, 0.2927], ["Ti", "2i", 0.1788, 0.2141, 0.6827], ["Ti", "2i", 0.1799, 0.8092, 0.2805], ["Ti", "2i", 0.18, 0.6044, 0.0819], ["Ti", "2i", 0.1893, 0.3984, 0.8898], ["Ti", "2i", 0.1898, 1.0009, 0.4856], ["Ti", "2i", 0.4757, 0.4508, 0.2647], ["Ti", "2i", 0.4762, 0.05, 0.8672], ["Ti", "2i", 0.4819, 0.8449, 0.6637], ["Ti", "2i", 0.4913, 0.6403, 0.457], ["Ti", "2i", 0.4927, 0.2476, 0.0659], ["O", "2i", 0.0407, 0.6123, 0.9684], ["O", "2i", 0.0453, 0.0088, 0.3675], ["O", "2i", 0.0422, 0.4077, 0.7626], ["O", "2i", 0.0465, 0.2023, 0.5625], ["O", "2i", 0.0431, 0.8049, 0.1728], ["O", "2i", 0.2946, 0.4006, 0.0346], ["O", "2i", 0.2957, 0.7992, 0.4228], ["O", "2i", 0.3014, -0.0001, 0.6172], ["O", "2i", 0.3044, 0.191, 0.8107], ["O", "2i", 0.2968, 0.6063, 0.221], ["O", "2i", 0.3515, 0.524, 0.4781], ["O", "2i", 0.3547, 0.3112, 0.2664], ["O", "2i", 0.3603, 0.1189, 0.0639], ["O", "2i", 0.3656, 0.7162, 0.6642], ["O", "2i", 0.3657, 0.9173, 0.8623], ["O", "2i", 0.3647, 0.444, 0.7322], ["O", "2i", 0.3653, 0.0459, 0.3329], ["O", "2i", 0.3711, 0.2434, 0.5314], ["O", "2i", 0.368, 0.6458, 0.9383], ["O", "2i", 0.3736, 0.8437, 0.1349]], "relaxed_in": "r²SCAN+U (U = 1.4 eV on Ti)", "starting_structure": "a calculated one from the Materials Project", "slab": {"atoms": 186, "thickness_A": 21.7, "surface_cell": {"a": 8.44, "b": 12.63, "gamma": 87.3}}}, "values": {"surface_energy_J_per_m2": 0.74, "ionisation_energy_eV": 3.9, "electron_affinity_eV": 3.32, "ionisation_energy_hse06_eV": 4.31, "electron_affinity_hse06_eV": 3.1, "gap_at_face_eV": 0.58, "tensile_surface_stress_averaged_over_directions_N_per_m": 0.5, "outer_atoms_move_out_from_slab_middle_A": {"Ba": -0.48}, "moment_within_spheres_of_topmost_atoms_μB": {"Ti": {"least": 0, "greatest": 0.64}}, "their_moment_within_spheres_in_the_crystal_μB": {"Ti": {"least": 0.01, "greatest": 0.53}}}, "ground_state": {"method": "r²SCAN+U", "program": "dft", "energy_above_hull_meV_per_atom": 11, "magnetic_order": "ferromagnetic", "kind_of_order_is_decided_in_this_method": false}, "notes_on_the_results": {"notes": ["In HSE06 the crystal and the slab may have their open shells in different states, so its band edges are less sure.", "In the slab's middle, the orbitals that have a U started from the crystal's own filling. Near its faces they went on from a thinner slab's, which had started from that too. The free atoms were slightly shaken. Some or all of the outer Ti ions ended in another filling than the crystal's. The outer ions' other fillings weren't searched, and one may lie lower.", "Another cut of this face, which the learned potential puts about as low or lower, wasn't calculated to the end or failed a check.", "The remaining notes are on the crystal's structure and ground state.", "The magnetic order is undecided, since the lowest states are too close to rank with confidence.", "The gap depends on the order: in r²SCAN+U and on the same k-points, another state, with opposed spins and no net moment, has a gap that is 0.08 eV wider."]}, "run_times": {"this_property": ["The learned potential PET-OMat, first guess at the structure, which DFT may not use (62 atoms): 13 s on 4 vCPUs (Intel Xeon).", "The learned potential PET-OMat, screening and relaxations of candidate slabs, 8 runs: from 8 s (at most 96 atoms) to 21 min (at most 200 atoms, 12 faces) on 16 vCPUs (AMD EPYC), summing to 39 min.", "r²SCAN+U relaxation in a fixed cell, 7 runs (spin-polarised): from 4.2 min (62 atoms, 48 k-points, 8 steps) to 30 min (124 atoms, 9 k-points, cell with vacuum, 14 steps) on 16 vCPUs, summing to 1.9 h.", "r²SCAN+U relaxation in a fixed cell, 3 runs (186 atoms, 6 k-points, spin-polarised, cell with vacuum): from 12 min (8 steps) to 56 min (13 steps) on 32 vCPUs (Intel Xeon), summing to 1.9 h.", "r²SCAN+U single point, 11 runs (spin-polarised): from 45 s (62 atoms, 42 k-points) to 8.8 min (186 atoms, 12 k-points, cell with vacuum) on 16 vCPUs, summing to 43 min.", "r²SCAN+U single point with band energies, 3 runs (spin-polarised): from 25 s (62 atoms, 12 k-points, bands at 1 k-point) to 37 min (186 atoms, 12 k-points, bands at 17 k-points, cell with vacuum) on 16 vCPUs, summing to 38 min.", "HSE06 single point with band energies (62 atoms, 8 k-points, bands at 2 k-points, spin-polarised): 2.6 min on 32 vCPUs (Intel Xeon).", "HSE06 single point (124 atoms, 4 k-points, spin-polarised, cell with vacuum): 6.4 h on 32 vCPUs (Intel Xeon).", "Together these used 329 vCPU-hours.", "These runs were for 6 cuts of its faces together."]}}